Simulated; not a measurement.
{"title": "Pt dissolved in NiSi", "series": ["Guests in NiSi, between the sites", "Guests in NiSi, on the Ni site", "Guests in NiSi, on the Si site", "Pt in silicides, between the sites", "Pt in silicides, on a metal's site", "Pt in silicides, on a non-metal's site"], "method": "Plane-wave PAW DFT in our DFT code, in a neutral periodic cell of the ideal crystal, of fixed size, at 0 K, with no zero-point energy or spin–orbit coupling. The learned potential PET-MAD-S 1.6 proposed starting structures, and gives none of the values. r²SCAN relaxed them with quicker settings: a 2×2×2 k-mesh, a smearing of 0.2 eV, coarser grids, larger cores for a host's late metals, and plane waves that fade out around 390 eV. r²SCAN's energies are single points at those structures, on a 6×6×6 mesh (interpolated from a coarser one) with that cutoff at 570 eV and a search for lower electronic and magnetic states, and are extrapolated from a smearing of 0.1 eV to none. PBEsol, RPBE and optB86b-vdW gave single points on the coarse mesh, with spin only where r²SCAN has moments and with those structures stretched to each one's own lattice, and take r²SCAN's correction for the mesh.", "definitions": "A solution energy is that of putting one guest atom in the crystal, and is positive where that costs energy. The guest comes from face-centred cubic Pt. A removed host atom goes to a reservoir at either of two limits. Each is where the host meets that pure element (face-centred cubic Ni; diamond-cubic Si) or, if that comes first, where the other element's vacancies cost nothing. Each method has its own limits, which are named as in r²SCAN. These are outer bounds, which ignore antisites, the host's other compounds and any that the guest would form. A relaxation volume is by how much the defect would swell the crystal at a fixed shape (which the bulk modulus also assumes), from the cell's pressure. The strain energy is roughly what that swelling would take off the solution energy, and hasn't been taken off. A route's highest saddle includes the making of any vacancy, and so is its activation energy in equilibrium, along its easiest direction. Routes and sites that aren't listed aren't compared, and may be lower.", "known_errors": "These solution energies haven't been checked against measurements. Interstitials' barriers in compounds haven't been checked against measurements. In compounds, activation energies were on average 51% off the measured ones, and 9 of 10 were too high. That misses our mark for the values. In tests, a final mesh 1.6 times as dense moved 9 solution energies by 0.03 eV on average (0.9% of their size, and 0.06 eV at most). Cells of twice the size moved 15 solution energies by 0.05 eV on average (1.4% of their size, and 0.19 eV at most). VASP in our DFT code's place moved 9 solution energies by 0.01 eV on average (0.3% of their size, and 0.03 eV at most).", "doubts": ["Some of these results are doubtful; see the notes after them."], "host": {"name": "NiSi", "structure": "MnP type", "space_group": "Pnma (62)", "r²SCAN lattice constants, Å": [5.113, 3.343, 5.57], "r²SCAN bulk modulus, GPa": 182, "supercell": "96 sites, at least 11.14 Å from their images", "formation energy, eV per atom": {"r²SCAN": -0.47, "PBEsol": -0.59, "RPBE": -0.46, "optB86b-vdW": -0.49}, "r²SCAN mean Bader charges, e": {"Ni": -0.52, "Si": 0.52}, "r²SCAN chemical potentials, in eV from the pure elements'": {"Ni-rich": {"Ni": 0.0, "Si": -0.95}, "Si-rich": {"Ni": -0.95, "Si": 0.0}}}, "sites": {"on the Ni site": {"solution energy, eV": {"against pure Ni": {"r²SCAN": -0.3, "PBEsol": -0.14, "RPBE": -0.26, "optB86b-vdW": -0.17}, "Ni-rich": {"r²SCAN": -0.3, "PBEsol": -0.14, "RPBE": -0.26, "optB86b-vdW": -0.17}, "Si-rich": {"r²SCAN": -1.25, "PBEsol": -1.32, "RPBE": -1.19, "optB86b-vdW": -1.15}}, "agreement": "r²SCAN, PBEsol, RPBE and optB86b-vdW put its value against pure Ni from -0.30 to -0.14 eV, a spread of 53% of r²SCAN's value.", "in r²SCAN": {"guest's nearest atoms' distances, Å": {"Si": [2.36, 2.39, 2.4, 2.48, 2.48, 2.48], "Ni": [2.66, 2.69, 2.74, 2.74]}, "guest's Bader charge, e": -1.71, "guest's Bader volume, Å³": 19.9, "guest's moment, μB": 0.0, "relaxation volume, Å³": 7.1, "those distances in the perfect crystal, Å": {"Si": [2.26, 2.31, 2.31, 2.36, 2.39, 2.39], "Ni": [2.65, 2.65, 2.69, 2.69]}, "guest's distance from the site, Å": 0.03, "largest move of a host atom, Å": 0.12, "strain energy of the fixed cell, eV": 0.02, "atoms around the guest (x y z from it, Å)": "Si 1.73 0.00 1.61; Si 0.96 1.76 -1.31; Si 0.96 -1.76 -1.31; Si -1.68 -1.71 0.64; Si -1.67 1.71 0.64; Si -0.95 0.00 -2.29; Ni 2.57 0.00 -0.67; Ni -2.60 0.00 -0.67; Ni 0.05 1.69 2.15; Ni 0.05 -1.70 2.15; Ni -0.03 -3.37 0.02; Ni -0.03 3.37 0.02"}}, "on the Si site": {"solution energy, eV": {"against pure Si": {"r²SCAN": 1.22, "PBEsol": 1.51, "RPBE": 1.06, "optB86b-vdW": 1.19}, "Ni-rich": {"r²SCAN": 0.27, "PBEsol": 0.32, "RPBE": 0.14, "optB86b-vdW": 0.21}, "Si-rich": {"r²SCAN": 1.22, "PBEsol": 1.51, "RPBE": 1.06, "optB86b-vdW": 1.19}}, "agreement": "r²SCAN, PBEsol, RPBE and optB86b-vdW put its value against pure Si from 1.06 to 1.51 eV, a spread of 37% of r²SCAN's value.", "in r²SCAN": {"guest's nearest atoms' distances, Å": {"Si": [2.47, 2.47, 2.97, 3.02], "Ni": [2.5, 2.5, 2.51, 2.57, 2.58, 2.58]}, "guest's Bader charge, e": -0.83, "guest's Bader volume, Å³": 18.2, "guest's moment, μB": 0.0, "relaxation volume, Å³": 4.3, "those distances in the perfect crystal, Å": {"Ni": [2.26, 2.31, 2.31, 2.36, 2.39, 2.39], "Si": [2.65, 2.65]}, "guest's distance from the site, Å": 0.12, "largest move of a host atom, Å": 0.28, "strain energy of the fixed cell, eV": 0.01, "atoms around the guest (x y z from it, Å)": "Si 1.66 -1.57 0.93; Si 1.66 1.58 0.93; Ni 1.01 -1.86 -1.33; Ni 1.00 1.87 -1.33; Ni -1.83 0.01 1.72; Ni -1.75 -1.82 -0.51; Ni -1.74 1.83 -0.51; Ni 0.84 0.01 2.44; Si 2.43 0.00 -1.71; Si -2.53 0.00 -1.66; Si -0.78 -1.70 -2.66; Si -0.79 1.71 -2.66; Si -0.07 -3.31 0.10; Si -0.07 3.33 0.10; Ni 0.81 0.01 -3.28; Si -0.79 -1.65 2.89; Si -0.79 1.66 2.90"}}, "added, as an interstitial": {"solution energy, eV": {"r²SCAN": 0.42, "PBEsol": 0.55, "RPBE": 0.38, "optB86b-vdW": 0.49}, "agreement": "r²SCAN, PBEsol, RPBE and optB86b-vdW put it from 0.38 to 0.55 eV, a spread of 40% of r²SCAN's value.", "in r²SCAN": {"form": "The guest is on a site of Ni, 0.05 Å from its centre. An atom of Ni (2.5 Å from the guest) lies off the sites, 2.1 Å from an atom of Si.", "guest's nearest atoms' distances, Å": {"Si": [2.35, 2.46, 2.46, 2.5, 2.51, 2.68], "Ni": [2.54, 2.7, 2.7, 2.71, 2.72]}, "guest's Bader charge, e": -1.33, "guest's Bader volume, Å³": 18.9, "guest's moment, μB": 0.0, "relaxation volume, Å³": 19.5, "atoms around the guest (x y z from it, Å)": "Si 1.73 0.00 1.59; Si -1.67 -1.70 0.58; Si -1.67 1.71 0.58; Si 0.98 1.90 -1.30; Si 0.98 -1.90 -1.31; Ni 1.03 0.00 -2.32; Si -1.13 0.00 -2.44; Ni 0.04 -1.71 2.09; Ni 0.04 1.71 2.09; Ni 2.64 0.00 -0.61; Ni -2.62 0.00 -0.73; Ni -0.06 -3.41 0.00; Ni -0.06 3.41 0.00; Si -0.92 0.00 3.32", "strain energy of the fixed cell, eV": 0.19}}}, "compared": {"Ni-rich": {"lowest of these sites": {"r²SCAN": "Ni site", "PBEsol": "Ni site", "RPBE": "Ni site", "optB86b-vdW": "Ni site"}, "each route's highest saddle over the guest on its lowest site, eV": {"as an interstitial": {"r²SCAN": 3.65, "PBEsol": 3.51, "RPBE": 3.24, "optB86b-vdW": 3.38}, "by Si vacancies": {"r²SCAN": 2.31, "PBEsol": 2.43, "RPBE": 2.02, "optB86b-vdW": 2.22}}, "lowest of these routes": {"r²SCAN": "by Si vacancies", "PBEsol": "by Si vacancies", "RPBE": "by Si vacancies", "optB86b-vdW": "by Si vacancies"}}, "Si-rich": {"lowest of these sites": {"r²SCAN": "Ni site", "PBEsol": "Ni site", "RPBE": "Ni site", "optB86b-vdW": "Ni site"}, "each route's highest saddle over the guest on its lowest site, eV": {"as an interstitial": {"r²SCAN": 4.59, "PBEsol": 4.69, "RPBE": 4.16, "optB86b-vdW": 4.36}, "by Si vacancies": {"r²SCAN": 5.15, "PBEsol": 5.97, "RPBE": 4.79, "optB86b-vdW": 5.17}}, "lowest of these routes": {"r²SCAN": "as an interstitial", "PBEsol": "as an interstitial", "RPBE": "as an interstitial", "optB86b-vdW": "as an interstitial"}}}, "notes_on_the_results": {"doubts": ["In r²SCAN the guest and a vacancy on the Si sites still repel by 0.25 eV when 4.6 Å apart. If that comes from the cell's size, that site's solution, binding and activation energies are off by up to as much.", "The route by Si vacancies has doubts, which its own record lists."]}, "run_times": ["r²SCAN relaxation of the perfect supercell, in our DFT code (96 atoms): 26 s on 16 vCPUs (AMD EPYC).", "r²SCAN single points at the full cutoff, on the fine mesh with a search for lower electronic states, and on the coarse mesh, in our DFT code, 11 runs (96 to 97 atoms): 686 to 2,815 s each on 16 vCPUs (AMD EPYC, Intel Xeon).", "single points in PBEsol, RPBE, optB86b-vdW, in our DFT code, 4 runs (96 to 97 atoms): 137 to 1,085 s each on 8 vCPUs (AMD EPYC, Intel Xeon).", "relaxations of a reference crystal or molecule in each functional, in our DFT code, 8 runs (1 to 8 atoms): 11 to 144 s each on 8 vCPUs (AMD EPYC).", "a search for single sites' forms with the learned potential PET-MAD-S 1.6, which only proposes structures, 2 runs (96 atoms): 91 to 153 s each on 4 vCPUs (AMD EPYC).", "r²SCAN relaxations of one site, in our DFT code, 2 runs (96 atoms): 52 to 76 s each on 8 vCPUs (AMD EPYC).", "a search for forms and paths with the learned potential PET-MAD-S 1.6, which only proposes structures (97 atoms): 1,677 s on 8 vCPUs (AMD EPYC).", "a stretch of the search for the lowest path, which is many r²SCAN relaxations and elastic bands, in our DFT code, 3 runs (97 atoms): 342 to 2,834 s each on 16 vCPUs (Intel Xeon)."]}